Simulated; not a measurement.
{"formula": "ZrAu2", "space_group": "I4/mmm", "property": "relaxed structure and ground state", "method": {"name": "B3LYP", "program": "dft", "in_general": "The crystal is relaxed with density functional theory in a plane-wave PAW code, using B3LYP, a hybrid functional that was fitted to molecules, with a fifth of exact exchange, with spin. DFT starts from a learned potential's guess (PET-MAD or PET-OMat) where that lies near the starting structure, and from the starting structure too where the guess goes far. A few collinear magnetic orders are tried wherever a moment survives, and the relaxation keeps the starting symmetry unless such an order lowers it. All this is at 0 K, for perfectly ordered crystals, without zero-point energy, spin–orbit coupling, a Hubbard U or long-range dispersion forces. Here r²SCAN relaxes each crystal first and searches its magnetic orders. B3LYP then relaxes it again on a coarser k-mesh, and its energy is corrected to the usual mesh by the change that r²SCAN shows between the two. In HSE06, where we tested it, that leaves an error of about 2 meV per atom in an insulator, and up to 20 in a metal. Where both functionals give a crystal no moments and a gap of over 0.15 eV, and r²SCAN shows that the coarser mesh displaces its structure, that is corrected in the same way."}, "notes": ["B3LYP began from r²SCAN's result, and ran on a coarser k-mesh. Its energy is corrected to the usual mesh by the change that r²SCAN shows between the two, which in a metal leaves it uncertain by 5 to 20 meV per atom."], "structure": {"cell": {"a": 3.645, "c": 8.857}, "sites": [["Zr", "2a", 0, 0, 0], ["Au", "4e", 0, 0, 0.3329]], "relaxed_in": "B3LYP", "starting_structure": "a calculated one from the Materials Project", "before_relaxation": {"space_group": "I4/mmm", "cell": {"a": 3.57, "c": 8.831}, "sites": [["Zr", "2a", 0, 0, 0], ["Au", "4e", 0, 0, 0.3317]]}}, "values": {"volume_Å3_per_atom": 19.61, "density_g_per_cm3": 13.69, "formation_energy_eV_per_atom": -0.622, "band_gap_eV": 0.0, "magnetic_order": "ferrimagnetic", "net_spin_moment_μB_per_formula_unit": 0.03, "largest_atomic_spin_moment_μB": 0.23}, "notes_on_the_results": {"notes": ["Relaxed ZrAu₂: space group I4/mmm, 3 atoms in the primitive cell, 19.61 Å³ per atom, 13.69 g/cm³", "Neighbours: Zr has 10 Au (2 at 2.95 and 8 at 2.97 Å) and 4 Zr at 3.64 Å. Au has 5 Zr (1 at 2.95 and 4 at 2.97 Å) and 5 Au (1 at 2.96 and 4 at 2.97 Å).", "Formation energy: −0.622 eV per atom, from hcp Zr (space group P6_3/mmc) and fcc Au (space group Fm-3m).", "Magnetism: ferrimagnetic, with a net moment of 0.03 μB per formula unit (μ₀M = 0.006 T). Spins are parallel out to 3.64 Å, and opposed in all of the Zr–Zr pairs at 5.12 Å and in none at 5.15 Å. The moments within atomic spheres, whose radii are about 0.4 of each atom's shortest bond and so grow with it, are Zr 0.23 and −0.19 μB. This order is the lowest that a search in r²SCAN found from six collinear starts. In r²SCAN itself, the best order with opposed spins lies 1.2 meV per Zr below parallel spins.", "r²SCAN had relaxed the crystal to 18.76 Å³ per atom.", "Band gap (B3LYP): none, so it is a metal."]}, "run_times": {"this_calculation": ["r²SCAN single point, 9 runs: from 4 s (3 atoms, 576 k-points, light settings) to 16 s (6 atoms, 726 k-points, spin-polarised) on 4 vCPUs (AMD EPYC), summing to 83 s.", "r²SCAN single point, 2 runs (spin-polarised): 12 s (6 atoms, 2,000 k-points) and 37 s (12 atoms, 144 k-points, light settings) on 16 vCPUs.", "r²SCAN relaxation (3 atoms, 600 k-points, spin-polarised, 5 steps): 12 s on 4 vCPUs (AMD EPYC).", "r²SCAN relaxation (3 atoms, 4,000 k-points, spin-polarised, 4 steps): 16 s on 16 vCPUs (AMD EPYC).", "r²SCAN single point (6 atoms, 288 k-points, spin-polarised, light settings): 19 s on 4 vCPUs (AMD EPYC).", "B3LYP single point, 3 runs (spin-polarised): from 87 s (3 atoms, 432 k-points) to 3.6 min (6 atoms, 216 k-points) on 16 vCPUs (AMD EPYC), summing to 6.5 min.", "B3LYP relaxation, 2 runs (6 steps): 4.0 min (3 atoms, 432 k-points) and 13 min (6 atoms, 216 k-points, spin-polarised) on 16 vCPUs (AMD EPYC).", "Together these used 6.8 vCPU-hours."]}}